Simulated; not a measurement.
{"formula": "C4H12Cl2CoN20", "space_group": "P4nc", "property": "orbital make-up of the electronic states", "method": {"name": "r²SCAN+rVV10, with Löwdin's projections of the states", "program": "our DFT code", "known_error": "In our tests on 61 crystals, our DFT code and VASP agreed within 0.05 eV on a centre and 1 point on a share nine times in ten, but another choice of orbitals often changes a share by 10 to 60% of itself, and typically moves a centre by 0.1 eV, or by 0.3 for an early metal's d and 0.7 for a metal's p."}, "notes": ["Our DFT code projects the states on free atoms' orbitals, made orthogonal by Löwdin's method, and our own script averages over energy, so counts and shares are approximate.", "A shell's centre is the mean energy of the middle 80% of its filled states, over all its element's atoms, and its marks are the means around their 10% and 90% points. Its count includes its share of the bonds, so a formally empty shell has one too.", "Energies are from the valence-band top, and states are counted down to −12 eV. A shell may have gaps between its marks, so its centre is a mean and needn't be a level. Weight in a distant band can pull a mark far out, and the centre too.", "The shares of the highest filled and the lowest empty state are means over any states that are degenerate with them. Those within 0.3 eV can differ, since a flatter band nearby can outweigh that state.", "The rest of the states lies in shells that aren't named, such as most elements' outer s, or in no orbital, as between the atoms. Most metals' empty p shells aren't projected on, so their neighbours' counts and shares take in part of that weight.", "The remaining notes are on the crystal's structure and ground state.", "Without a U, the gap in r²SCAN+rVV10 of a compound with moments on an open d shell can be several times too narrow.", "r²SCAN+rVV10 can choose the wrong magnetic order, or give one to a crystal that really has none."], "caution": "Some of these results are doubtful; see the notes after them.", "values": {"filled_shells": {"Co 3d": {"electrons_per_atom": 7.5, "centre_eV": -1.03, "lower_mark_eV": -4.6, "upper_mark_eV": -0.1}, "C 2p": {"electrons_per_atom": 1.6, "centre_eV": -6.99, "lower_mark_eV": -10.2, "upper_mark_eV": -3.6}, "N 2p": {"electrons_per_atom": 3.1, "centre_eV": -5.68, "lower_mark_eV": -9.6, "upper_mark_eV": -2.1}, "H 1s": {"electrons_per_atom": 0.4, "centre_eV": -8.95, "lower_mark_eV": -10.7, "upper_mark_eV": -6.3}, "Cl 3p": {"electrons_per_atom": 5.6, "centre_eV": -2.69, "lower_mark_eV": -4.0, "upper_mark_eV": -1.8}}, "shares_within_0.3_eV_of_the_valence_band_top_percent": {"Co 3d": 75, "Cl 3p": 12, "N 2p": 9, "C 2p": 1, "the rest": 2}, "shares_within_0.3_eV_of_the_conduction_band_bottom_percent": {"Co 3d": 64, "N 2p": 20, "C 2p": 1, "H 1s": 1, "the rest": 14}, "shares_of_the_highest_filled_state_percent": {"Co 3d": 58, "Cl 3p": 30, "N 2p": 6, "the rest": 5}, "shares_of_the_lowest_empty_state_percent": {"Co 3d": 63, "N 2p": 20, "C 2p": 1, "H 1s": 1, "the rest": 15}}, "structure": {"cell": {"a": 9.345, "c": 8.552}, "sites": [["Co", "2a", 0, 0, -0.0047], ["C", "8c", 0.2194, 0.2246, 0.0652], ["N", "8c", 0.0638, 0.2857, 0.8885], ["N", "8c", 0.1087, 0.3502, 0.3996], ["N", "8c", 0.1024, 0.179, 0.9884], ["N", "8c", 0.144, 0.253, 0.5094], ["N", "8c", 0.1547, 0.7023, 0.1705], ["H", "8c", 0.0671, 0.7451, 0.2219], ["H", "8c", 0.0779, 0.1702, 0.5398], ["H", "8c", 0.1205, 0.7034, 0.7279], ["Cl", "2a", 0, 0, 0.2906], ["Cl", "2a", 0, 0, 0.6884]], "relaxed_in": "r²SCAN+rVV10", "starting_structure": "a measured one from the Crystallography Open Database"}, "ground_state": {"method": "r²SCAN+rVV10", "program": "our DFT code", "energy_above_hull_meV_per_atom": 201, "magnetic_order": "antiferromagnetic"}, "notes_on_the_results": {"notes": ["What a shell has below the lowest energy that is counted, as in the 2s bands of N, O and F, is left out, so its count can be short. That limit may run through a band here, so the marks and centres of C 2p and H 1s may depend on it.", "The remaining notes are on the crystal's structure and ground state.", "Its volume ends 6% smaller than in the measured structure from which it began. The calculation leaves out thermal and zero-point expansion.", "An atom of Co has a shortest bond of 1.93 Å, against 2.13 in the starting structure. So it may have ended in a lower spin state than the real crystal's, and then the structure, moments and gap aren't the real one's."]}, "run_times": {"this_property": ["Our DFT code, r²SCAN+rVV10 single point with density of states (156 atoms, 3×3×3 k-mesh, 150-point k-mesh for the density of states, spin-polarised): 85 min on 16 vCPUs (Intel Xeon)."]}}